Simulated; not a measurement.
{"formula": "K2HfTiO5", "space_group": "Cmc2_1", "property": "relaxed structure and formation energy", "method": {"name": "r²SCAN", "program": "dft", "known_error": "On oxides and halides in our tests, it missed measured formation enthalpies by 0.07 eV per atom and volumes by 1% on average. Its competing phases and elements may have used any of our builds. Put on one zero, their energies agreed within 0.13 meV per atom in nine of ten, but about one magnetic run in fifty ended in another state."}, "notes": ["A learned potential took the relaxation's first steps, and DFT finished it. No distortion of lower symmetry was looked for, except any that an order of spins or orbitals brings, so the crystal may be unstable against one.", "The values with spin–orbit coupling rest on a further run, with no atom moved. All the others leave it out.", "The hull is built from a list of measured and predicted phases of these elements, in the same method. Most of those were relaxed by a learned potential and then loosely by DFT, which in a few left the potential's cell as it was.", "In our tests the cohesive energies of 22 transition metals missed by 0.4 eV per atom on average, and a compound carries its elements' errors in proportion.", "A label such as K1 counts that element's sites, in the structure's order.", "The formation energy is relative to bcc K, hcp Hf, ω-Ti (lower in r²SCAN than its usual form) and O₂ molecules.", "Our list of phases has no other structure of this formula, so none was compared.", "In a wide-gap oxide of Ti, V, Nb, Ta, Mo or W, the gap in r²SCAN is typically 0 to 15% below the measured edge of absorption, by our tests."], "values": {"formation_energy_eV_per_atom": -2.975, "energy_above_hull_meV_per_atom": 62, "cohesive_energy_eV_per_atom": 5.97, "band_gap_eV": 4.07, "gap_is_direct": false, "least_direct_gap_eV": 4.08, "density_g_per_cm3": 4.69, "volume_Å3_per_atom": 15.13, "magnetic_order": "none", "formation_energy_with_spin_orbit_eV_per_atom": -2.974, "band_gap_with_spin_orbit_eV": 4.07, "least_direct_gap_with_spin_orbit_eV": 4.07, "dimensions_of_bonding": 3, "is_polar": true, "nearest_neighbours_Å": {"Ti–O": 1.72, "Hf–O": 2.0, "K–O": 2.58}, "neighbours": {"K1": "6 O (2 at 2.63, 2 at 2.64 and 2 at 2.97 Å)", "K2": "7 O (5 at 2.58 to 2.80 and 2 at 3.13 Å)", "Hf": "6 O at 2.00 to 2.21 Å [HfO₆ octahedron, uneven bonds, angles 74 to 102°]", "Ti": "5 O at 1.72 to 2.11 Å [TiO₅ trigonal bipyramid]", "O1": "2 Ti at 1.92 Å (117° apart), 1 Hf at 2.21 Å and 1 K at 2.64 Å", "O2": "2 Hf at 2.11 Å (102° apart) and 3 K (1 at 2.64 and 2 at 2.80 Å)", "O3": "1 Ti at 2.11 Å, 2 Hf at 2.14 Å and 1 K at 2.58 Å", "O4": "1 Ti at 1.93 Å, 1 Hf at 2.00 Å (Ti–O–Hf 173°) and 4 K (2 at 2.97 and 2 at 3.13 Å)", "O5": "1 Ti at 1.72 Å and 4 K (2 at 2.63 and 2 at 2.66 Å)"}, "shortest_distances_of_other_pairs_Å": {"Hf–Ti": 3.26, "K–K": 3.28, "Hf–Hf": 3.28, "Ti–Ti": 3.28, "K–Ti": 3.5, "K–Hf": 3.54}, "lowest_mixture_of_other_formulas": [{"formula": "K2TiO3", "space_group": "Cmcm", "share_of_atoms": 0.667, "formation_energy_eV_per_atom": -2.655, "structure_is_from": "the Materials Project"}, {"formula": "HfO2", "space_group": "P2_1/c", "share_of_atoms": 0.333, "formation_energy_eV_per_atom": -3.802, "structure_is_from": "the Materials Project"}], "energy_above_that_mixture_meV_per_atom": 62}, "structure": {"cell": {"a": 3.284, "b": 12.746, "c": 13.012}, "sites": [["K", "4a", 0, 0.0739, 0], ["K", "4a", 0, 0.1694, 0.3837], ["Hf", "4a", 0, 0.2226, 0.6504], ["Ti", "4a", 0, 0.4819, 0.2324], ["O", "4a", 0, 0.0499, 0.6624], ["O", "4a", 0, 0.2753, 0.0489], ["O", "4a", 0, 0.317, 0.2481], ["O", "4a", 0, 0.3755, 0.6833], ["O", "4a", 0, 0.4936, 0.8627]], "relaxed_in": "r²SCAN", "before_relaxation": {"source": "a calculated one from the Alexandria database", "space_group": "Cmc2_1", "cell": {"a": 3.311, "b": 12.824, "c": 13.207}, "sites": [["K", "4a", 0, 0.0729, 0], ["K", "4a", 0, 0.17, 0.3837], ["Hf", "4a", 0, 0.2233, 0.65], ["Ti", "4a", 0, 0.4815, 0.2313], ["O", "4a", 0, 0.0514, 0.662], ["O", "4a", 0, 0.2745, 0.0494], ["O", "4a", 0, 0.315, 0.2463], ["O", "4a", 0, 0.3764, 0.6822], ["O", "4a", 0, 0.4946, 0.8613]]}}, "notes_on_the_results": {"notes": ["Through its 6 O, Hf shares edges with 2 Hf and 2 Ti, and a corner with 1 Ti. Through its 5 O, Ti shares edges with 2 Hf, and corners with 1 Hf and 2 Ti (Ti–O–Ti 117°). That count leaves out K.", "No moments survive from a start with parallel spins.", "The band gap is indirect, from a point near k = (0.17, 1, 0) to a point near k = (0.12, 0, 0). The least direct gap lies at a point near k = (0.12, 0, 0). Here k is in the reciprocal axes of the conventional cell."]}, "run_times": {"relaxation_and_ground_state": ["The learned potential PET-MAD, first guess at the structure, which DFT may not use (18 atoms): 18 s on 4 vCPUs (AMD EPYC).", "r²SCAN single point, 3 runs (18 atoms): from 7 s (24 k-points) to 55 s (160 k-points) on 4 vCPUs, summing to 1.7 min.", "r²SCAN relaxation (18 atoms, 48 k-points, 6 steps): 13 s on 16 vCPUs (Intel Xeon).", "r²SCAN single point with band energies (18 atoms, 48 k-points, bands at 69 k-points): 24 s on 16 vCPUs (Intel Xeon).", "r²SCAN single point with band energies (18 atoms, 48 k-points, bands at 15 k-points): 34 s on 4 vCPUs (Intel Xeon).", "r²SCAN+SOC single point with band energies (18 atoms, 24 k-points, bands at 12 k-points): 22 s on 16 vCPUs (Intel Xeon).", "Together these used 26 vCPU-minutes."]}}